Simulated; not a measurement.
{"formula": "LaMg", "space_group": "Pm-3m", "property": "electron–phonon coupling and superconductivity", "method": {"name": "Harmonic phonons and their coupling to the electrons by linear response in r²SCAN, without spin–orbit coupling, and then the isotropic Eliashberg equations, with an assumed μ* of 0.13, the conventional value (arXiv:cond-mat/9604124), which we take at the phonons' root mean square energy", "program": "dft", "known_error": "In our tests on 39 superconductors it gave 0.3 to 5.5 times the measured transition temperature, and typically 1.3 times, on 20 its λ was typically 1.5 times the value inferred from experiment, and a few metals that hardly superconduct, or don't, got transitions of up to 12 K."}, "notes": ["The mesh of phonons stands for a supercell 14 Å wide. The electrons' smearing of 0.4 eV, with which the phonons were calculated, can hide a weak charge-density wave. For the sums over the Fermi surface, the phonons and their coupling were interpolated onto a much denser mesh.", "Spin fluctuations are left out, and if they are strong here they would lower the transition, or remove it.", "Our own script gets the gap at 0 K, which is Δ and not 2Δ, from the isotropic transition by Mitrović's fit, the coherence length from that gap, and the penetration depth from λ and the plasma energy, as means over directions for a crystal without defects."], "caution": "Some of these results are doubtful; see the notes after them.", "values": {"electron_phonon_coupling_lambda": 0.62, "lambda_by_the_element_that_moves": {"La": 0.42, "Mg": 0.19}, "three_lowest_branches_share_of_lambda_percent": 74, "most_strongly_coupled_share_of_the_zone_that_gives_half_of_lambda_percent": 38, "superconducting_temperature_K": 1.7, "superconducting_temperature_at_other_mu_star_K": {"0.10": 2.5, "0.16": 1.1}, "superconducting_temperature_anisotropic_K": 1.8, "superconducting_temperature_by_mcmillans_formula_K": 1.9, "superconducting_temperature_by_allen_and_dynes_formula_K": 2.0, "superconducting_gap_meV": 0.26, "gap_spread_percent": 38, "london_penetration_depth_nm": 70, "coherence_length_nm": 180, "sommerfeld_coefficient_with_phonon_enhancement_mJ_per_K2_per_mol_of_formula_units": 8.7, "states_of_both_spins_at_fermi_level_per_eV_per_atom": 1.14, "plasma_energy_eV": 3.6, "root_mean_square_fermi_speed_1e6_m_per_s": 0.37, "coupling_weighted_logarithmic_mean_phonon_energy_meV": 9.4, "coupling_weighted_root_mean_square_phonon_energy_meV": 13, "lambda_times_mean_square_phonon_energy_meV2": 110, "phonon_energy_below_which_half_of_lambda_lies_meV": 8.4, "highest_phonon_energy_meV": 25}, "measured": ["Measured: Sommerfeld coefficient 3.4 mJ/(K²·mol of atoms) (specific heat)."], "structure": {"cell": {"a": 3.98}, "sites": [["La", "1a", 0, 0, 0], ["Mg", "1b", 0.5, 0.5, 0.5]], "relaxed_in": "r²SCAN", "starting_structure": "a measured one from the Crystallography Open Database"}, "ground_state": {"method": "r²SCAN", "program": "dft", "energy_above_hull_meV_per_atom": 0, "magnetic_order": "none"}, "notes_on_the_results": {"notes": ["The density of states is averaged over much less than 0.1 eV, and a mean over that range differs from it.", "The anisotropic transition temperature is from equations that let the gap vary over the Fermi surface, and follow the density of states away from the Fermi level. At a quarter of that temperature, the middle 90% of the states at the Fermi level have gaps of 0.22 to 0.32 meV, a spread of 38% of their mean.", "With an eighth of the points on the mesh for the Fermi surface, λ comes out 1% lower, and the transition within 0.1 K. The full mesh's density of states is within 3% of the converged one. The phonons' own mesh wasn't refined."]}, "run_times": {"this_property": ["r²SCAN single point (2 atoms, 128 k-points): 6 s on 4 vCPUs (AMD EPYC).", "r²SCAN relaxation, 2 runs (2 atoms, 2 steps): 7 s (1,458 k-points) and 7 s (3,456 k-points) on 4 vCPUs (AMD EPYC).", "r²SCAN DFPT electron–phonon coupling with its ground state, Boltzmann resistivity and Eliashberg equations (2 atoms, 864 k-points, 32-point q-mesh, 23,328-point fine k- and q-mesh): 4.0 min on 16 vCPUs (AMD EPYC).", "Together these used 65 vCPU-minutes."]}}